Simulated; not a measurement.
{"formula": "Y2MoCoSi2C", "space_group": "Cm", "property": "optical response and colour of a metal", "method": {"name": "r²SCAN", "program": "dft", "known_error": "In our tests on 21 metals, its reflectance near 633 nm missed the measured one by 4 percentage points in the median, but by 19 to 28 in copper, TiN and AuAl₂, and in an earlier test by 38 in VN."}, "notes": ["The spectrum is that of independent particles, without local fields or spin–orbit coupling. The free electrons' damping isn't calculated, but taken as 0.1 eV. The transitions between bands are smeared by 0.1 eV, and their lifetimes, which would smooth peaks and dips, are left out.", "A reflectance is a flat surface's at normal incidence, and the colour is that of its mirror reflection in daylight. They and ε are means over polarisations. The film is free-standing and has that mean ε, and the sunlight is AM1.5G. The sphere is far smaller than the wavelength, and a value for a range is a mean over photon energy.", "The lowest plasmon is taken as the first energy at which ε₁ rises through zero with an ε₂ under 2, or under 5 if that zero is sharp. The strongest peak of energy loss can lie far higher. Over 8 eV ε₁ often grazes zero, so the plasmon can be many eV wide, and another zero could have counted. Its energy hasn't been tested against measurement.", "The remaining notes are on the crystal's structure and ground state.", "r²SCAN puts the magnetic metals Cr, Fe and Co too low in energy beside many of their compounds, so one that has been made can seem unstable, most of all where that element is among its competing phases."], "values": {"unscreened_plasma_energy_of_free_electrons_eV": 2.4, "least_unscreened_plasma_energy_over_polarisations_eV": 2.25, "polarisation_of_plasmon_and_onset": "in the direction in which the crystal conducts best", "lowest_plasmon_eV": 16.9, "interband_onset_eV": null, "reflectance_percent": {"450 nm": 47, "550 nm": 47, "633 nm": 50, "650 nm": 50}, "permittivity_at_633_nm": {"ε1": 4.6, "ε2": 19}, "interband_ε2": {"0.5 eV": 53, "0.75 eV": 23, "1 eV": 27, "1.25 eV": 26, "1.5 eV": 19, "2 eV": 18, "3 eV": 13, "5 eV": 8.1}, "colour_CIELAB": {"L*": 74, "a*": 1, "b*": 0, "C*": 1}, "sunlight_absorbed_by_an_opaque_piece_percent": 50, "daylight_through_a_10_nm_film_percent": 26, "width_of_hyperbolic_range_eV": 0.0, "absorption_of_a_small_sphere_in_water_um2_per_um3": {"400 to 700 nm": 14, "700 to 1350 nm": 5.2}, "mean_interband_ε2_from_800_to_2500_nm": 27}, "structure": {"cell": {"a": 10.901, "b": 3.885, "c": 6.957, "beta": 128.23}, "sites": [["Y", "2a", 0, 0, 0], ["Y", "2a", 0.1341, 0, 0.5953], ["Mo", "2a", 0.3693, 0, 0.2102], ["Co", "2a", 0.7706, 0, 0.3874], ["Si", "2a", 0.4049, 0, 0.596], ["Si", "2a", 0.7017, 0, 0.9848], ["C", "2a", 0.5762, 0, 0.3048]], "relaxed_in": "r²SCAN", "starting_structure": "a calculated one from the Open Quantum Materials Database"}, "ground_state": {"method": "r²SCAN", "program": "dft", "energy_above_hull_meV_per_atom": 52, "magnetic_order": "none"}, "notes_on_the_results": {"notes": ["The free electrons' plasma energy is 2.40 eV (2.5 along b, 2.4 at 18° from a and 2.3 at 57° from c). The plasmon is given for light polarised in the direction in which the crystal conducts best. That polarisation's ε₁ first rises through zero at 0.30 eV, but with an ε₂ of 75 that is too damped to count as a plasmon. The lowest zero that is sharp, or has little loss, is the plasmon at 16.90 eV.", "Up to 8 eV, the mean ε₂ of the transitions between bands has a local peak of 56 at 0.4 eV. For light polarised in the direction in which the crystal conducts best, the ε₂ of the transitions between bands is already over 1 at 0.3 eV, the lowest energy that is looked at, so no onset is given. A clear window, in which it stays under 1 just above the plasmon, is looked for only where the plasmon lies under 5 eV.", "At 633 nm, by axis, ε is −0.37 + 17i along b, 4.3 + 17i at 23° from c and 9.8 + 21i at 15° from a. Depending on the polarisation, the reflectance runs from 48 to 52%, a contrast of 4 points.", "The absorption of a small sphere of it in water has no strong, clear peak between 0.5 and 5 eV, but rises to 52 μm² per μm³ by 5 eV. The sphere's plasmon needs ε₁ near −3.5 and a small ε₂.", "From 2.80 eV to 5.77 eV, ε₁ is negative for one polarisation and positive for another, and that is the widest of several such stretches. But to count as hyperbolic it has to be larger in size than ε₂ in both, and no such range is 0.05 eV wide. Within that stretch it comes nearest at 3.50 eV, where ε is −2.5 + 12i nearly perpendicular to the bc plane and 2.4 + 12i at 9° from c."]}, "run_times": {"this_property": ["r²SCAN single point with independent-particle optics (7 atoms, 540 k-points, 88 bands, k·p interpolation between the k-points): 1.8 min on 4 vCPUs (AMD EPYC)."]}}